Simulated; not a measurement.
{"formula": "CaPu4O12", "space_group": "C2/m", "property": "relaxed structure and formation energy", "method": {"name": "r²SCAN+U (U = 1 eV on Pu)", "program": "dft", "known_error": "On 18 oxides and halides of Np and Pu in our tests, each left out of the fit of its elements' energies, it missed measured formation enthalpies by 0.04 eV per atom on average, but, partly against estimated enthalpies, it put some halides 0.05 to 0.27 too low."}, "notes": ["A learned potential took the relaxation's first steps, and DFT finished it. No distortion of lower symmetry was looked for, except any that an order of spins or orbitals brings, so the crystal may be unstable against one.", "The values with spin–orbit coupling rest on a further run, with no atom moved and the spins started along c. All the others leave it out.", "The hull is built from a list of measured and predicted phases of these elements, in the same method. Most of those were relaxed by a learned potential and then loosely by DFT, which in a few left the potential's cell as it was.", "The energies of the metals with a U, and of O₂, F₂ and Cl₂, each have a shift that is fitted to measured formation enthalpies.", "The density takes Pu's mass number as 244.", "A label such as Pu1 counts that element's sites, in the structure's order.", "The formation energy is relative to fcc Ca, Pu's fitted energy and O₂'s fitted energy.", "Our list of phases has no other structure of this formula, so none was compared.", "The moments on plutonium are the spins alone, without the orbital moment, which opposes the spin and is usually as large or larger. The real moments on plutonium, and their order, may be quite different, or they may vanish.", "Plutonium has no stable isotope, so this crystal is radioactive.", "The formation energy isn't corrected for spin–orbit coupling.", "In our tests on NpO₂ and PuO₂, the gap in r²SCAN+U was 0.9 to 1.4 eV too narrow (against the measured gaps in McCleskey et al., J. Appl. Phys. 113, 013515, 2013).", "r²SCAN+U can choose the wrong magnetic order, or give one to a crystal that really has none.", "With a U, an order of the f orbitals can distort a crystal far more than it really does."], "caution": "Some of these results are doubtful; see the notes after them.", "values": {"formation_energy_eV_per_atom": -2.805, "energy_above_hull_meV_per_atom": 177, "band_gap_eV": 0.93, "gap_is_direct": true, "least_direct_gap_eV": 0.93, "density_g_per_cm3": 7.3, "volume_Å3_per_atom": 16.17, "magnetic_order": "ferromagnetic", "kind_of_order_is_decided_in_this_method": true, "net_moment_μB_per_formula_unit": 10.0, "band_gap_with_spin_orbit_eV": 0.89, "dimensions_of_bonding": 3, "is_polar": false, "nearest_neighbours_Å": {"Pu–O": 1.83, "Ca–O": 2.42}, "neighbours": {"Ca": "8 O (2 at 2.42, 2 at 2.44 and 4 at 2.55 Å) [CaO₈ cube]", "Pu1": "6 O (2 at 1.96, 2 at 2.13 and 2 at 2.40 Å) [PuO₆ octahedron, uneven bonds, angles 84 to 96°]", "Pu2": "6 O (2 at 1.83, 2 at 2.13 and 2 at 2.30 Å, the nearest two 180° apart) [PuO₆ octahedron, uneven bonds, angles 81 to 99°]", "O1 and O2": "2 Pu at 2.13 Å (150° apart) and 1 Ca at 2.42 to 2.44 Å", "O3": "2 Pu at 1.96 and 2.30 Å (151° apart) and 1 Ca at 2.55 Å", "O4": "2 Pu at 1.83 and 2.40 Å (147° apart)"}, "shortest_distances_of_other_pairs_Å": {"Ca–Pu": 3.5}, "lowest_mixture_of_other_formulas": [{"formula": "CaPu3O8", "space_group": "P2/m", "share_of_atoms": 0.706, "formation_energy_eV_per_atom": -3.322, "structure_is_by_analogy": true}, {"formula": "PuO2", "space_group": "Fm-3m", "share_of_atoms": 0.176, "formation_energy_eV_per_atom": -3.613, "structure_is_from": "the Materials Project"}, {"formula": "O2", "share_of_atoms": 0.118}], "energy_above_that_mixture_meV_per_atom": 177}, "structure": {"cell": {"a": 11.335, "b": 8.236, "c": 8.12, "beta": 133.51}, "sites": [["Ca", "2a", 0, 0, 0], ["Pu", "4e", 0.25, 0.25, 0], ["Pu", "4f", 0.25, 0.25, 0.5], ["O", "4i", 0.226, 0, 0.4124], ["O", "4i", 0.2383, 0, 0.0547], ["O", "8j", 0.0188, 0.25, 0.8347], ["O", "8j", 0.1986, 0.2007, 0.6641]], "relaxed_in": "r²SCAN+U (U = 1 eV on Pu)", "before_relaxation": {"source": "a calculated one from the Alexandria database", "space_group": "I4/mmm", "cell": {"a": 8.248, "c": 8.073}, "sites": [["Ca", "2a", 0, 0, 0], ["Pu", "8f", 0.25, 0.25, 0.25], ["O", "8h", 0.2888, 0.2888, 0], ["O", "16n", 0, 0.2404, 0.1952]]}}, "notes_on_the_results": {"notes": ["The crystal's relaxation began in space group I4/mmm with 17 atoms in the primitive cell, and didn't keep that symmetry.", "Through its 8 O, Ca shares edges with 8 Pu. Through its 6 O, each Pu shares edges with 2 Ca, and corners with 6 Pu (Pu–O–Pu 147 to 151°).", "Occupations of the f shells' natural orbitals, out of 1 for each spin, with U = 1 eV on Pu: Pu1, majority 0.99, 0.98, 0.97, 0.53, 0.32, 0.20, 0.11 and minority 0.28, 0.19, 0.13, 0.09, 0.06, 0.04, 0.00; Pu2, majority 0.99, 0.97, 0.61, 0.39, 0.31, 0.23, 0.13 and minority 0.48, 0.24, 0.21, 0.14, 0.11, 0.07, 0.00. These 5f orbitals are found without spin–orbit coupling, which would mix them, so the real states are combinations of them.", "The electrons with a U may settle in several states, and this is the lowest that a search found in this cell. The orbitals with a U have less symmetry than the starting structure, and the atoms were free to follow.", "The band gap is direct, at the zone-boundary point k = (0, 0, 0.5). Both edges of the gap belong to the majority spin. Here k is in the reciprocal axes of the conventional cell."]}, "run_times": {"relaxation_and_ground_state": ["The learned potential PET-OMat, first guess at the structure, which DFT may not use (17 atoms): 12 s on 4 vCPUs (Intel Xeon).", "r²SCAN+U single point, 12 runs (17 atoms): from 39 s to 4.7 min (both of those: 24 k-points, spin-polarised, light settings) on 4 vCPUs (Intel Xeon), summing to 33 min.", "r²SCAN+U single point, 22 runs (spin-polarised): from 75 s (17 atoms, 60 k-points, light settings) to 9.1 min (17 atoms, 180 k-points) on 16 vCPUs, summing to 86 min.", "r²SCAN+U single point (68 atoms, 48 k-points, spin-polarised): 22 min on 32 vCPUs (Intel Xeon).", "r²SCAN+U search for the lowest filling of the orbitals, 3 runs (17 atoms, 2×2×2 k-mesh, spin-polarised, light settings): 2.6 to 5.3 min each on 4 vCPUs (Intel Xeon), summing to 11 min.", "r²SCAN+U relaxation, 2 runs (17 atoms, 4×4×4 k-mesh, spin-polarised): 8.5 min (10 steps) and 11 min (15 steps) on 16 vCPUs (Intel Xeon).", "r²SCAN+U single point with band energies, 4 runs (17 atoms, spin-polarised): from 43 s (45 k-points, bands at 15 k-points) to 2.6 min (192 k-points, bands at 151 k-points) on 16 vCPUs (Intel Xeon), summing to 8.2 min.", "r²SCAN+U+SOC single point with band energies (17 atoms, 45 k-points, bands at 15 k-points): 3.5 min on 16 vCPUs (Intel Xeon).", "Together these used 46 vCPU-hours."]}}